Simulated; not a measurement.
{"formula": "BS2", "space_group": "P2_1/c", "property": "relaxed structure and formation energy", "method": {"name": "r²SCAN+rVV10", "program": "dft", "known_error": "On crystals of molecules or chains in our tests, it missed measured formation enthalpies by 0.07 eV per atom and volumes by 3% on average. Its competing phases and elements may have used any of our builds. Put on one zero, their energies agreed within 0.13 meV per atom in nine of ten, but about one magnetic run in fifty ended in another state."}, "notes": ["A learned potential took the relaxation's first steps, and DFT finished it. No distortion of lower symmetry was looked for, except any that an order of spins or orbitals brings, so the crystal may be unstable against one.", "The hull is built from a list of measured and predicted phases of these elements, in the same method. Most of those were relaxed by a learned potential and then loosely by DFT, which in a few left the potential's cell as it was.", "A label such as B1 counts that element's sites, in the structure's order.", "The gap in r²SCAN+rVV10 is typically 20 to 30% too narrow, by our tests."], "structure": {"cell": {"a": 6.806, "b": 10.544, "c": 7.683, "beta": 117.68}, "sites": [["B", "4e", 0.02, 0.1344, 0.2516], ["B", "4e", 0.1728, 0.6334, 0.7655], ["S", "4e", 0.0832, 0.1977, 0.759], ["S", "4e", 0.2451, 0.5857, 0.2753], ["S", "4e", 0.245, 0.0329, 0.2728], ["S", "4e", 0.3886, 0.7393, 0.7845]], "relaxed_in": "r²SCAN+rVV10", "before_relaxation": {"source": "a calculated one from the Materials Cloud three-dimensional crystals database, as copied in the data set Massive Atomic Diversity", "space_group": "P2_1/c", "cell": {"a": 6.913, "b": 10.487, "c": 7.84, "beta": 118.03}, "sites": [["B", "4e", 0.0226, 0.1352, 0.2517], ["B", "4e", 0.1716, 0.633, 0.7661], ["S", "4e", 0.0819, 0.1957, 0.7579], ["S", "4e", 0.2371, 0.5844, 0.2736], ["S", "4e", 0.2458, 0.0337, 0.2744], ["S", "4e", 0.3824, 0.7408, 0.7849]]}}, "values": {"formation_energy_eV_per_atom": -0.449, "energy_above_hull_meV_per_atom": 0, "cohesive_energy_eV_per_atom": 4.6, "band_gap_eV": 2.62, "gap_is_direct": false, "least_direct_gap_eV": 2.72, "density_g_per_cm3": 2.04, "volume_Å3_per_atom": 20.34, "magnetic_order": "none", "dimensions_of_bonding": 1, "is_polar": false, "nearest_neighbours_Å": {"B–S": 1.79}, "neighbours": {"B1": "3 S (1 at 1.79, 1 at 1.81 and 1 at 1.82 Å)", "B2": "3 S (2 at 1.80 and 1 at 1.81 Å)", "S1": "2 B at 1.80 and 1.82 Å (99° apart)", "S2": "1 B at 1.79 Å and 1 S at 2.07 Å (B–S–S 100°)", "S3": "2 B at 1.81 Å (111° apart)", "S4": "1 B at 1.80 Å and 1 S at 2.07 Å (B–S–S 101°)"}, "lowest_mixture_of_other_formulas": [{"formula": "B2S3", "space_group": "P2_1/c", "share_of_atoms": 0.833, "formation_energy_eV_per_atom": -0.479, "structure_is_from": "Alexandria"}, {"formula": "S", "share_of_atoms": 0.167}], "energy_above_that_mixture_meV_per_atom": -50}, "measured": ["Measured on BS2 (phase not stated): density 1.96 g/cm³.", "Measured on BS2 (phase not stated): density 1.55 g/cm³ (298 K)."], "notes_on_the_results": {"notes": ["Through its 3 S, each B shares corners with 2 B (B–S–B 99 to 111°).", "The strongest bonds, judged by their lengths, form chains, and the shortest contact between those is B–B at 3.56 Å.", "The formation energy is relative to α-rhombohedral B and orthorhombic S₈.", "Another structure of this formula, a measured one (COD 1511701) in space group P2_1/c too, made of separate B₈S₁₆ molecules, lies 13 meV per atom above the crystal.", "No moments survive from a start with parallel spins.", "The band gap is indirect, from Γ to a point near k = (0.31, 0, −0.58). The least direct gap lies at the zone-boundary point k = (0.5, 0, 0). Here k is in the reciprocal axes of the conventional cell."]}, "run_times": {"relaxation_and_ground_state": ["The learned potential PET-MAD, first guess at the structure, which DFT may not use (24 atoms): 8 s on 4 vCPUs (AMD EPYC).", "r²SCAN+rVV10 single point (24 atoms, 20 k-points, spin-polarised): 7 s on 16 vCPUs (AMD EPYC).", "r²SCAN+rVV10 relaxation, 3 runs (24 atoms): from 7 s (24 k-points, 2 steps) to 11 s (90 k-points, 2 steps) on 16 vCPUs (AMD EPYC), summing to 29 s.", "r²SCAN+rVV10 single point with band energies, 3 runs (24 atoms, 24 k-points): from 9 s (bands at 22 k-points) to 13 s (bands at 53 k-points) on 16 vCPUs (AMD EPYC), summing to 34 s.", "Together these used 19 vCPU-minutes."]}}